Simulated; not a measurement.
{"formula": "Sr13Mn8O30", "space_group": "P-1", "property": "band gap", "method": {"name": "HSE06, without phonons or spin–orbit coupling", "program": "dft", "known_error": "In our tests on 44 magnetic insulators of 3d metals, HSE06 missed the measured gap, mostly an edge of absorption, by 0.7 eV on average, and was usually too wide."}, "notes": ["The least direct gap is taken within one spin.", "HSE06 can hold up moments and open a false gap in a compound that is really a metal, as many with one d electron or a mixed valence are.", "Coordinates of k are in the reciprocal axes of the conventional cell.", "The remaining notes are on the crystal's structure and ground state.", "r²SCAN+U can choose the wrong magnetic order, or give one to a crystal that really has none."], "structure": {"cell": {"a": 6.784, "b": 9.658, "c": 10.506, "alpha": 90.77, "beta": 91.83, "gamma": 90.82}, "sites": [["Sr", "1a", 0, 0, 0], ["Sr", "2i", 0.1443, 0.8481, 0.304], ["Sr", "2i", 0.1448, 0.6446, 0.7863], ["Sr", "2i", 0.3277, 0.504, 0.1832], ["Sr", "2i", 0.3302, 0.9977, 0.6781], ["Sr", "2i", 0.5014, 0.3167, 0.4699], ["Sr", "2i", 0.4998, 0.1883, 0.9693], ["Mn", "2i", 0.0858, 0.3323, 0.9278], ["Mn", "2i", 0.0852, 0.1664, 0.4252], ["Mn", "2i", 0.2797, 0.1671, 0.2196], ["Mn", "2i", 0.2828, 0.3306, 0.7213], ["O", "1b", 0, 0, 0.5], ["O", "1c", 0, 0.5, 0], ["O", "2i", 0.0102, 0.0985, 0.2541], ["O", "2i", 0.0153, 0.3931, 0.762], ["O", "2i", 0.1641, 0.7283, 0.0388], ["O", "2i", 0.1715, 0.7869, 0.5462], ["O", "2i", 0.174, 0.1719, 0.8425], ["O", "2i", 0.1869, 0.3163, 0.336], ["O", "2i", 0.1886, 0.2763, 0.086], ["O", "2i", 0.1923, 0.2212, 0.5836], ["O", "2i", 0.3354, 0.0807, 0.382], ["O", "2i", 0.339, 0.4147, 0.8874], ["O", "2i", 0.3357, 0.014, 0.1201], ["O", "2i", 0.3732, 0.4819, 0.6411], ["O", "2i", 0.4682, 0.7603, 0.7867], ["O", "2i", 0.4732, 0.7522, 0.2822]], "relaxed_in": "r²SCAN+U (U = 1.7 eV on Mn)", "starting_structure": "a calculated one from the Materials Project"}, "values": {"band_gap_eV": 1.44, "gap_type": "between opposite spins", "valence_top_at": "zone-boundary point k = (0.5, 0, −0.5)", "conduction_bottom_at": "zone-boundary point k = (0, 0.5, 0)", "least_direct_gap_eV": 1.51, "least_direct_gap_at": "zone-boundary point k = (0, 0.5, 0)", "sizes_of_the_largest_moments_within_atomic_spheres_μB": {"Mn": 2.53, "O": 0.52}}, "ground_state": {"method": "r²SCAN+U", "program": "dft", "energy_above_hull_meV_per_atom": 47, "band_gap_eV": 0.4, "magnetic_order": "ferrimagnetic"}, "notes_on_the_results": {"notes": ["The valence top is in the spin of the positive moments, and the conduction bottom in the other.", "The remaining notes are on the crystal's structure and ground state.", "Its opposed Mn moments are equal, as in an antiferromagnet, and it counts as ferrimagnetic only because no symmetry relates their sites."]}, "run_times": {"this_property": ["HSE06 single point with band energies (51 atoms, 12 k-points, bands at 7 k-points, spin-polarised): 1.9 min on 32 vCPUs (AMD EPYC)."]}}